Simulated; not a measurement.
{"title": "B in place of In, by its depth in InP(110)", "sort": "surface segregation", "process": "epitaxy on InP from the vapour, or its doping, pretreatment or contamination", "equation": "B (deep) + In (shallow) → B (shallow) + In (deep)", "surface": "InP(110): unreconstructed, and the face of cleavage rather than the usual one of growth. It is clean.", "series": [{"series": "surface segregation, as the dopant changes (its sublattice: cation sites; crystal: InP; face: (110); cover: none)", "what_changes": "the dopant", "here": "B"}, {"series": "surface segregation, as the face changes (dopant: B; its sublattice: cation sites; crystal: InP; cover: none)", "what_changes": "the face", "here": "(110)"}, {"series": "surface segregation, as the crystal changes (dopant: B; its sublattice: cation sites; face: (110); cover: none)", "what_changes": "the crystal", "here": "InP"}], "method": {"slab": "The slab has 9 atomic layers, and was built at the bulk's r²SCAN+rVV10 lattice constants. Its lowest layer is held, as is the underside's ending of H. The top's reconstruction and cover were chosen, and weren't tested against others. The dopant was relaxed from the lattice's sites. No other form, such as an interstitial, was searched for. For this record DFT relaxed all but the 24 held atoms of the slab's 120 (In₅₃BP₅₄H₁₂), in a periodic cell of 12.49 by 11.77 Å at 90° (1.47 nm²) that is 30 Å high.", "dft": "Plane-wave PAW DFT in our DFT code, with a cutoff of 510 eV (around which the plane waves fade out), a 2×2 mesh of k-points shifted from Γ by 0.5 and 0.5 of a step, Gaussian smearing of 0.02 eV and a dipole correction. Structures were converged on r²SCAN+rVV10's own forces, to 0.03 eV/Å unless a doubt says otherwise, by our optimiser, in which a learned potential only chooses the next point. Each energy is then a single point with a search for lower electronic states, magnetic ones included. The values in HSE06-D3(BJ), rev-vdW-DF2, RPBE and ωB97M-V are such single points on r²SCAN+rVV10's structures, and not those methods' own minima or saddles. RPBE has no dispersion term, so can put a state that dispersion binds, as it does a large adsorbed molecule, far too high.", "search": "Each slab was relaxed by DFT from the built lattice, with no search for rebuilt forms, so a lower form may exist."}, "known_errors": ["This sort of step missed our check against measurements. Against 6 measured segregation enthalpies on Si(001) and Ge(001), r²SCAN+rVV10 was off by 0.29 eV on average (53% of their mean size), and too low in 4. On the same structures the error was 0.30 eV (53%) in HSE06-D3(BJ), 0.26 eV (47%) in rev-vdW-DF2, 0.28 eV (51%) in RPBE. Of 9 differences over 0.3 eV between those cases, r²SCAN+rVV10 had the right sign in 8, and was off by 0.39 eV (72%) on average. The references are all one laboratory's, from growth that may not have reached equilibrium, and no compound was checked.", "On our structures, mostly of non-metals, VASP's single points repeated 133 of r²SCAN+rVV10's barriers to 0.008 eV on average (1% of their mean size), and 159 reaction energies to 0.012 eV (1%). A finer k-mesh moved such values by under 0.01 eV on average (under 1%), and by 0.17 eV at most.", "Segregation energies can depend more on the k-mesh than that average, where the dopant gives a carrier. A dopant can also give its carrier to the surface's own states, and its energy then needn't have levelled off by the deep reference's layer.", "Energies are electronic ones, extrapolated to no smearing, with no zero-point, thermal or entropy terms and no spin–orbit coupling. They hold for this slab and coverage, and the slab's size wasn't varied for this case."], "values": [{"quantity": "segregation energy to the top atomic layer", "definition": "The neutral slab's energy with the B atom there, less that with it in the sixth atomic layer, so it's negative where the shallower site is favoured. There is one B atom to 147 Å² of the face, so neither state is the dilute bulk's.", "eV": {"r²SCAN+rVV10": -0.51, "HSE06-D3(BJ)": -0.51, "rev-vdW-DF2": -0.37, "RPBE": -0.45, "ωB97M-V": -0.47}, "agreement": "The slab's 4 methods with dispersion agree on the sign, and span 0.14 eV, or 27% of r²SCAN+rVV10's value. RPBE, without dispersion, has the same sign as r²SCAN+rVV10."}, {"quantity": "segregation energy to the second atomic layer", "definition": "As for the value before, at this site.", "eV": {"r²SCAN+rVV10": -0.31, "HSE06-D3(BJ)": -0.36, "rev-vdW-DF2": -0.29, "RPBE": -0.3, "ωB97M-V": -0.32}, "agreement": "The slab's 4 methods with dispersion agree on the sign, and span 0.07 eV, or 23% of r²SCAN+rVV10's value. RPBE, without dispersion, has the same sign as r²SCAN+rVV10."}, {"quantity": "segregation energy to the third atomic layer", "definition": "As for the value before, at this site.", "eV": {"r²SCAN+rVV10": -0.1, "HSE06-D3(BJ)": -0.1, "rev-vdW-DF2": -0.11, "RPBE": -0.13, "ωB97M-V": -0.09}, "agreement": "The slab's 4 methods with dispersion agree on the sign, and span 0.02 eV. RPBE, without dispersion, has the same sign as r²SCAN+rVV10."}, {"quantity": "segregation energy to the fourth atomic layer", "definition": "As for the value before, at this site.", "eV": {"r²SCAN+rVV10": -0.05, "HSE06-D3(BJ)": -0.06, "rev-vdW-DF2": -0.05, "RPBE": -0.05, "ωB97M-V": -0.05}, "agreement": "The slab's 4 methods with dispersion agree on the sign, and span 0.01 eV. RPBE, without dispersion, has the same sign as r²SCAN+rVV10."}], "states": {"about": "All of these are r²SCAN+rVV10's, unless a key names another method. An atom's number is its place in the cell, and a bonded neighbour is any atom within about 1.3 times the sum of the covalent radii, which at a saddle can be a mere contact. A slab's gap and edges are those of the whole thin slab at its k-points, surface states and underside included, so they aren't the material's own. Those points omit Γ, so they can overstate even the slab's gap, and serve only to compare states. The dipole is the whole cell's, and is positive where its positive end is on top.", "each": [{"state": "B in the top atomic layer", "formula": "In₅₃BP₅₄H₁₂", "forms_relaxed_by_dft": 1, "bonded_neighbours_Å": {"B8": "P20 1.93, P5 1.97, P4 1.97"}, "bader_charges_e": {"B8": 0.43}, "gap_eV": {"r²SCAN+rVV10": 1.64, "HSE06-D3(BJ)": 2.05}, "band_edges_from_the_vacuum_eV": {"r²SCAN+rVV10": {"highest_filled": -5.57, "lowest_empty": -3.94}, "HSE06-D3(BJ)": {"highest_filled": -5.78, "lowest_empty": -3.73}}, "dipole_e_Å": -0.07, "positions_Å": "P4 2.59 4.55 23.98; P5 5.73 4.55 23.98; B8 4.16 5.50 23.27; P20 4.16 7.07 22.14"}, {"state": "B in the second atomic layer", "formula": "In₅₃BP₅₄H₁₂", "forms_relaxed_by_dft": 1, "bonded_neighbours_Å": {"B16": "P4 2.01, P28 2.06, P13 2.08, P14 2.08"}, "bader_charges_e": {"B16": 0.54}, "gap_eV": {"r²SCAN+rVV10": 1.88, "HSE06-D3(BJ)": 2.28}, "band_edges_from_the_vacuum_eV": {"r²SCAN+rVV10": {"highest_filled": -5.51, "lowest_empty": -3.63}, "HSE06-D3(BJ)": {"highest_filled": -5.7, "lowest_empty": -3.42}}, "dipole_e_Å": -0.01, "positions_Å": "P4 2.08 3.73 23.60; P13 0.36 1.67 21.80; P14 3.81 1.67 21.80; B16 2.08 2.84 21.80; P28 2.08 4.08 20.15"}, {"state": "B in the third atomic layer", "formula": "In₅₃BP₅₄H₁₂", "forms_relaxed_by_dft": 1, "bonded_neighbours_Å": {"B32": "P44 2.06, P20 2.06, P28 2.10, P29 2.10"}, "bader_charges_e": {"B32": 0.54}, "gap_eV": {"r²SCAN+rVV10": 1.82, "HSE06-D3(BJ)": 2.22}, "band_edges_from_the_vacuum_eV": {"r²SCAN+rVV10": {"highest_filled": -5.57, "lowest_empty": -3.76}, "HSE06-D3(BJ)": {"highest_filled": -5.77, "lowest_empty": -3.55}}, "dipole_e_Å": -0.05, "positions_Å": "P20 4.16 7.04 21.44; P28 2.45 4.60 19.85; P29 5.88 4.60 19.85; B32 4.16 5.82 19.79; P44 4.16 7.01 18.11"}, {"state": "B in the fourth atomic layer", "formula": "In₅₃BP₅₄H₁₂", "forms_relaxed_by_dft": 1, "bonded_neighbours_Å": {"B40": "P28 2.07, P52 2.07, P38 2.09, P37 2.09"}, "bader_charges_e": {"B40": 0.55}, "gap_eV": {"r²SCAN+rVV10": 1.84, "HSE06-D3(BJ)": 2.24}, "band_edges_from_the_vacuum_eV": {"r²SCAN+rVV10": {"highest_filled": -5.55, "lowest_empty": -3.71}, "HSE06-D3(BJ)": {"highest_filled": -5.74, "lowest_empty": -3.5}}, "dipole_e_Å": -0.03, "positions_Å": "P28 2.08 4.05 19.45; P37 0.36 1.67 17.75; P38 3.80 1.67 17.75; B40 2.08 2.87 17.75; P52 2.08 4.07 16.06"}, {"state": "B in the sixth atomic layer", "formula": "In₅₃BP₅₄H₁₂", "forms_relaxed_by_dft": 1, "bonded_neighbours_Å": {"B64": "P52 2.08, P76 2.08, P62 2.09, P61 2.09"}, "bader_charges_e": {"B64": 0.54}, "gap_eV": {"r²SCAN+rVV10": 1.87, "HSE06-D3(BJ)": 2.27}, "band_edges_from_the_vacuum_eV": {"r²SCAN+rVV10": {"highest_filled": -5.56, "lowest_empty": -3.69}, "HSE06-D3(BJ)": {"highest_filled": -5.75, "lowest_empty": -3.48}}, "dipole_e_Å": -0.03, "positions_Å": "P52 2.08 4.07 15.27; P61 0.36 1.67 13.60; P62 3.80 1.67 13.60; B64 2.08 2.87 13.58; P76 2.08 4.07 11.88"}]}, "run_times": ["r²SCAN+rVV10 relaxation in our DFT code, with the learned potential PET-MAD choosing the steps, 5 runs (120 atoms): 172 to 302 s each on 16 vCPUs (AMD EPYC, Intel Xeon).", "r²SCAN+rVV10 single point in our DFT code, with a search for lower electronic states, 5 runs (120 atoms): 147 to 399 s each on 16 vCPUs (AMD EPYC, Intel Xeon).", "rev-vdW-DF2 single point in our DFT code, with a search for lower electronic states, 5 runs (120 atoms): 106 to 174 s each on 16 vCPUs (AMD EPYC, Intel Xeon).", "RPBE single point in our DFT code, with a search for lower electronic states, 5 runs (120 atoms): 92 to 203 s each on 16 vCPUs (AMD EPYC, AMD EPYC 9755, Intel Xeon 6975P-C).", "HSE06-D3(BJ) single point in our DFT code, with a search for lower electronic states, 5 runs (120 atoms): 1,489 to 3,795 s each on 16 vCPUs (AMD EPYC, AMD EPYC 9755, Intel Xeon, Intel Xeon 6975P-C).", "a run of our DFT code that needed more memory, 5 runs (120 atoms): 1,211 to 3,545 s each on 16 vCPUs (AMD EPYC 9755, Intel Xeon).", "ωB97M-V single point in our DFT code, with a search for lower electronic states, 5 runs (120 atoms): 90 to 98 s each on one H100."]}